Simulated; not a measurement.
{"property": "binding of a point defect to a dislocation", "host": "GaAs", "host_structure": "zinc-blende", "dislocation": "90° Shockley partial", "burgers_vector": "1/6⟨112⟩, 2.31 Å long", "line": "⟨110⟩", "glide_plane": "{111}", "core": "Ga core", "form": "glide set, with the double-period reconstruction", "defect": "Bi in place of As", "series": ["Substitutes for As, and its vacancy, at the 90° Shockley partial (Ga core; double period) in GaAs, by defect", "Bi in place of As at the dislocations of GaAs, by dislocation"], "definition": "The defect's energy in the perfect crystal less that at its best place found at the core, each over the same cell without it, so that a positive value means attraction. The defect is defined by the atoms added and removed, and may take any shape. The main value has the Fermi level at the middle of each method's own gap, and on each side the charge that HSE06 makes stable there, among those found. The cores' own bands keep their filling.", "cell": "A periodic cell of 576 atoms, 16.0 Å long along the line, has two straight dislocations of opposite sign, joined by a ribbon of intrinsic stacking fault. Each lies 20 Å from the nearest other, and the cell was strained to cancel its mean stress, except along the line. The two cores are chemically unlike, and can carry opposite charges, which shifts each one's electrostatic potential. One dislocation takes the defect.", "method": "Plane-wave PAW DFT in our DFT code, at 0 K, with no vibrations or spin–orbit coupling. Every run has a cutoff of 330 eV (the middle of its fade, and below the program's default for many elements), with our DFT code's larger frozen core for As, and Gaussian smearing of 0.01 eV. r²SCAN relaxed the structures, at its own lattice. The values in HSE06 and a dielectric-dependent r²SCAN hybrid (8.6% exact exchange, which is 1/ε∞ in r²SCAN) are single points on those. Each supercell's energy follows our DFT code's search for lower electronic states, magnetic ones included. The reference is a perfect supercell of 576 atoms with the same length along the line. Forces are under 0.02 eV/Å, at the k-point (¼, ¼, ¼). Charged cells have Kumagai and Oba's correction, with r²SCAN's static permittivity (a mean of 13.7), and the two cells are aligned by the potential at the atoms farthest from the cores. A charge counts only where our own test finds its carriers bound to the defect, and not spread through the cell or along a core. A carrier that only a hybrid's own relaxation would trap is missed.", "search": "At the core the learned potential PET-MAD made 64 relaxations, from unlike sites and from random leaps. At each charge of the main search another learned potential relaxed 44 starts. DFT relaxed 20 structures: the lowest of those and some sites picked for their strain or bonding, and at other charges its own lowest and some with a bond opened. The perfect crystal was searched likewise, with 3 in DFT.", "known_errors": "This kind of calculation missed its small check against measurements. In Si, r²SCAN binds neutral O 44% and neutral B 90% more strongly than measured, and neutral Au 53% more weakly, though measurements average over sites. A weaker check of sites, mostly against images of nitride alloys, passed with 9 of 10: in eight cases in GaN, AlN and diamond (four from one experiment) r²SCAN puts the solute on the observed side of the core, as its size alone would, and in GaN it picks the dislocation that gathers more Al, but not the one that gathers more Mg. Binding energies in other hosts, and the charge levels, are unchecked. In 15 repeats, a cell with 1.8 times the atoms changed r²SCAN's binding by 0.025 eV (3%) on average, and by up to 0.08 eV (20%) for a charged dopant in GaAs. In 5, a longer line changed it by 0.016 eV (1%) on average. In 29 random cases, two searches from different seeds, one twice as wide and neither with exchanges of atoms, gave main values within 0.05 eV in 25. For a vacancy and an interstitial in SiC they differed by 0.6 and 0.7 eV (19 and 66%). In 6 cases the energy at some charge differed by over 0.1 eV, so the other charges and the levels are less sure. On 67 bindings in 14 semiconductors, r²SCAN in VASP differed by 0.024 eV (2%) on average, and at most by 0.18 eV (43%), for Cu in InP. That leaves out five in which VASP ended in another spin state, and those in which it gave no value. In 58 tests of r²SCAN, PBEsol and RPBE on small cells, these settings gave forces within 0.5% of those at 600 eV with the default cores.", "charge": {"at_the_core": 0, "in_the_perfect_crystal": 0}, "binding_energy_eV": {"r²SCAN": 0.59, "HSE06": 0.58, "dielectric-dependent r²SCAN hybrid": 0.6}, "by_charge": {"+3": {"r²SCAN at the core": "4 Ga at 2.65–2.92 Å, 1.0 μB, but not stable while the clean core is neutral, so the core itself may hold these carriers", "r²SCAN in the perfect crystal": "not calculated"}, "+2": {"r²SCAN at the core": "4 Ga at 2.65–2.95 Å, 0.0 μB", "r²SCAN in the perfect crystal": "leaves holes in a band"}, "0": {"r²SCAN at the core": "4 Ga at 2.68–2.77 Å, 0.0 μB", "r²SCAN in the perfect crystal": "4 Ga at 2.64 Å, 0.0 μB", "binding_eV": {"r²SCAN": 0.59, "HSE06": 0.58}}, "−2": {"r²SCAN at the core": "changes the other dislocation's bonds, probably by passing carriers to it", "r²SCAN in the perfect crystal": "leaves electrons in a band"}}, "charge_levels": {"about": "Transitions between the charges that count, in eV above the perfect crystal's valence edge, so with no shallow, hydrogen-like ones. HSE06 has only the charges that r²SCAN makes stable in or near its gap, at the core or in the crystal. The core's are given only within the window in which the clean core stays neutral, as judged by the clean array's bands and by opening a bond to trap two carriers. Here it's narrowed by a deeper trap, which separate runs found by relaxing a guest's charged form without the guest.", "r²SCAN": {"crystal's_gap": 0.96, "in_the_perfect_crystal": "none found", "window": [0.25, 0.82], "at_the_core": {"+2/0": 0.31}, "binding_eV_with_the_Fermi_level_at_the_window's_ends": [0.59]}, "HSE06": {"crystal's_gap": 1.36, "in_the_perfect_crystal": "none found", "window": [0.48, 1.19], "at_the_core": {"+2/0": 0.55}, "binding_eV_with_the_Fermi_level_at_the_window's_ends": [0.58]}}, "by_place": {"about": "r²SCAN's binding at each unlike place that it relaxed, with the charge 0 there and in the perfect crystal. It leaves out 1 where the defect didn't hold that charge or the other dislocation changed, which may be lower.", "columns": ["x from the core's middle (Å)", "y", "the clean site's volume (% over the crystal's)", "nearest atoms", "binding (eV)"], "rows": [[-2.3, -3.4, 8.1, "4 Ga at 2.68–2.77 Å", 0.59], [1.2, -3.5, 4.9, "4 Ga at 2.65–2.74 Å", 0.44], [1.2, -3.5, 5.6, "4 Ga at 2.66–2.72 Å", 0.39], [0.6, -0.4, 2.0, "4 Ga at 2.63–2.72 Å", 0.13], [-10.5, -10.2, 0.2, "4 Ga at 2.64–2.65 Å", 0.02, "between the dislocations"], [3.3, 3.0, -3.4, "4 Ga at 2.60–2.64 Å", -0.25]]}, "structures_in_r²SCAN": {"about": "Of the main states. Atoms are given in Å from the guest, with z along the line, and at the core y normal to {111}. The crystal's nearest neighbours are 2.45 Å apart. A Löwdin charge depends on its basis, and suits only a comparison of the two places.", "clean_core": {"period_ang": 8.02, "in_8.02_ang_of_line": {"rings_of_3_4_5_or_7_atoms": {"5": 4, "7": 8}, "atoms_without_their_four_usual_neighbours": {"Ga bonded to 3 As and 1 Ga": 4}}, "shortest_and_longest_bonds_ang": {"Ga–As": [2.4, 2.6], "Ga–Ga": [2.47, 2.47]}, "least_and_greatest_bond_angle_deg": [92, 136]}, "at_the_core": {"ang_from_the_core's_middle": 4.1, "side": "away from the extra half-plane (stretched)", "clean_site's_Voronoi_volume_percent_over_the_crystal's": 8.1, "clean_site's_neighbours": {"Ga": 4}, "nearest_atoms": "4 Ga at 2.68–2.77 Å", "ang_off_its_site": 0.08, "host_atoms_that_moved_over_0.3_bonds": 0, "Lowdin_charge_e": 0.19, "moment_added_to_the_cell_muB": 0.0, "atoms": ["Bi 0.00 0.00 0.00", "Ga -1.50 0.69 -2.11", "Ga -1.55 0.68 2.11", "Ga -0.07 -2.71 -0.01", "Ga 2.67 0.75 -0.13", "As -0.26 -0.22 4.03", "As -1.77 3.13 -1.87", "As 3.54 -0.13 1.99", "As -0.26 -0.22 -4.07", "Ga -0.70 4.02 0.24", "As 1.09 -3.50 2.01", "As 3.55 -0.13 -2.22", "As 1.09 -3.50 -2.05", "As -2.04 3.08 2.08", "As -2.43 -3.51 -0.01", "As -3.78 -0.24 -2.04", "As -3.81 -0.27 1.99", "As 3.06 3.13 -0.41"]}, "in_the_perfect_crystal": {"nearest_atoms": "4 Ga at 2.64 Å", "ang_off_its_site": 0.0, "host_atoms_that_moved_over_0.3_bonds": 0, "Lowdin_charge_e": 0.2, "moment_added_to_the_cell_muB": 0.0, "relaxation_volume_from_the_cell's_pressure_ang3": 15.7, "atoms": ["Bi 0.00 0.00 0.00", "Ga -1.25 0.88 2.15", "Ga -1.25 0.88 -2.15", "Ga 0.00 -2.64 0.00", "Ga 2.49 0.88 0.00", "As 0.00 0.00 4.05", "As 0.00 0.00 -4.05", "As 3.52 0.00 2.03", "As 1.17 -3.32 2.03", "As 3.52 0.00 -2.03", "As 1.17 -3.32 -2.03", "As 2.35 3.32 0.00", "As -2.35 -3.32 0.00", "As -3.52 0.00 -2.03", "As -1.18 3.32 -2.03", "As -1.18 3.32 2.03", "As -3.52 0.00 2.03"]}}, "run_times": ["r²SCAN relaxation of the host alone in the dipole's cell, with a search for lower electronic states, in our DFT code (576 atoms): 49 s on one H100.", "a search of a defect's sites and shapes, with the learned potential PET-MAD, 2 runs (576 atoms): 167 to 198 s each on 16 vCPUs (AMD EPYC).", "r²SCAN relaxation of the defect in the dipole's cell, with a search for lower electronic states, in our DFT code, 15 runs (576 atoms): 45 to 594 s each on one H200.", "r²SCAN relaxation of the defect in the dipole's cell, with a search for lower electronic states, in our DFT code, 5 runs (576 atoms): 49 to 142 s each on one H100.", "relaxations with a learned potential, and not DFT, 7 runs (576 atoms): 4 to 11 s each on one shared H100.", "r²SCAN relaxation of the host after the guest has left, in the dipole's cell, with a search for lower electronic states, in our DFT code, 2 runs (576 atoms): 65 to 66 s each on one H200.", "HSE06 single point of the defect in the dipole's cell, with a search for lower electronic states, in our DFT code, 3 runs (576 atoms): 92 to 98 s each on one H200.", "HSE06 single point of the host alone in the dipole's cell, with a search for lower electronic states, in our DFT code (576 atoms): 87 s on one H200.", "r²SCAN relaxation of carriers that the clean core traps, in the dipole's cell, with a search for lower electronic states, in our DFT code, 2 runs (576 atoms): 49 to 93 s each on one H200.", "HSE06 single point of carriers that the clean core traps, in the dipole's cell, with a search for lower electronic states, in our DFT code (576 atoms): 87 s on one H200.", "dielectric-dependent r²SCAN hybrid single point of the defect in the dipole's cell, with a search for lower electronic states, in our DFT code (576 atoms): 125 s on one H200.", "dielectric-dependent r²SCAN hybrid single point of the host alone in the dipole's cell, with a search for lower electronic states, in our DFT code (576 atoms): 120 s on one H200.", "r²SCAN relaxation of the host alone in the perfect supercell, with a search for lower electronic states, in our DFT code (576 atoms): 41 s on one H100.", "r²SCAN relaxation of the defect in the perfect supercell, with a search for lower electronic states, in our DFT code, 3 runs (576 atoms): 45 to 57 s each on one H200.", "HSE06 single point of the defect in the perfect supercell, with a search for lower electronic states, in our DFT code (576 atoms): 88 s on one H200.", "HSE06 single point of the host alone in the perfect supercell, with a search for lower electronic states, in our DFT code (576 atoms): 87 s on one H200.", "dielectric-dependent r²SCAN hybrid single point of the defect in the perfect supercell, with a search for lower electronic states, in our DFT code (576 atoms): 126 s on one H100.", "dielectric-dependent r²SCAN hybrid single point of the host alone in the perfect supercell, with a search for lower electronic states, in our DFT code (576 atoms): 114 s on one H200."]}